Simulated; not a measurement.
{"formula": "Np(PO4)Cl", "space_group": "C2/m", "property": "magnetic ground state among collinear orders", "method": {"name": "r²SCAN+U (U = 1 eV on Np)", "program": "dft", "known_error": "Our tests don't give its error for the magnetic order of a compound of Np or Pu, and it can choose the wrong order, or give one to a crystal that really has none."}, "notes": ["The moments are spins alone, and a site's is that within a sphere whose radius is about 0.4 of its atom's shortest bond.", "The values with spin–orbit coupling rest on a further run, with no atom moved and the spins started along c. All the others leave it out. A small change in an actinide's spin doesn't show that the coupling matters little.", "The moments on neptunium are the spins alone, without the orbital moment, which opposes the spin and is usually as large or larger. The real moments on neptunium, and their order, may be quite different, or they may vanish."], "caution": "Some of these results are doubtful; see the notes after them.", "structure": {"cell": {"a": 9.715, "b": 6.899, "c": 6.486, "beta": 104.1}, "sites": [["Np", "4i", 0.2361, 0, 0.1523], ["P", "4i", 0.3649, 0, 0.7372], ["O", "4i", 0.2882, 0, 0.5027], ["O", "4i", 0.4757, 0, 0.2329], ["O", "8j", 0.1855, 0.3253, 0.1468], ["Cl", "4i", 0.0215, 0, 0.7616]], "relaxed_in": "r²SCAN+U (U = 1 eV on Np)", "starting_structure": "a calculated one from the Alexandria database"}, "values": {"magnetic_order": "antiferromagnetic", "kind_of_order_is_decided_in_this_method": true, "net_moment_μB_per_formula_unit": 0.0, "site_moments_μB": {"Np": [2.6, -2.6]}, "with_spin_orbit": {"sizes_of_spin_moments_μB": {"Np": 2.47}}, "without_it_on_the_same_k_points": {"sizes_of_spin_moments_μB": {"Np": 2.6}}, "list_of_orders": [{"order": "the ground state's order (spins opposed in all of the Np–Np pairs at 4.02 Å, all at 4.53 Å and none at 5.63 Å)", "energy_meV_per_magnetic_atom": -2.0}, {"order": "spins opposed in all of the Np–Np pairs at 4.02 Å, all at 4.53 Å and all at 5.63 Å", "energy_meV_per_magnetic_atom": -1.7}, {"order": "spins opposed in all of the Np–Np pairs at 4.02 Å, none at 4.53 Å and all at 5.63 Å", "energy_meV_per_magnetic_atom": -1.4}, {"order": "spins opposed in all of the Np–Np pairs at 4.02 Å, none at 4.53 Å and none at 5.63 Å", "energy_meV_per_magnetic_atom": -1.1}, {"order": "parallel spins", "energy_meV_per_magnetic_atom": 0}]}, "ground_state": {"method": "r²SCAN+U", "program": "dft", "energy_above_hull_meV_per_atom": 0}, "notes_on_the_results": {"notes": ["By their coarse meshes of k-points, the list's energies can be several meV off.", "Spins are opposed in all of the Np–Np pairs at 4.02 Å and in all at 4.53 Å. The spins form (001) layers 1.9 to 4.4 Å apart, two up and two down.", "This is the lowest state found from 13 collinear starts. The list's distances and energies, per Np, are from rougher runs with fewer k-points, on the structure relaxed from parallel spins. With the full k-points, and relaxed only where that promised a gain, this state lies 2.0 meV per Np below parallel spins. Relaxing this order promised next to no gain, so its structure is the one to which the parallel start relaxed. The list leaves out further states, from −0.9 up.", "The electrons with a U may settle in several states, and this is the lowest that a search found in this cell."]}}